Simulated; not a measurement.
{"formula": "Rb2KCdF5", "space_group": "Immm", "property": "orbital make-up of the electronic states", "method": {"name": "r²SCAN, with Löwdin's projections of the states", "program": "our DFT code", "known_error": "In our tests on 61 crystals, our DFT code and VASP agreed within 0.05 eV on a centre and 1 point on a share nine times in ten, but another choice of orbitals often changes a share by 10 to 60% of itself, and typically moves a centre by 0.1 eV, or by 0.3 for an early metal's d and 0.7 for a metal's p."}, "notes": ["Our DFT code projects the states on free atoms' orbitals, made orthogonal by Löwdin's method, and our own script averages over energy, so counts and shares are approximate.", "A shell's centre is the mean energy of the middle 80% of its filled states, over all its element's atoms, and its marks are the means around their 10% and 90% points. Its count includes its share of the bonds, so a formally empty shell has one too.", "What a shell has below the lowest energy that is counted, as in the 2s bands of N, O and F, is left out, so its count can be short.", "In our tests against measurement (in arXiv:1505.05245 and arXiv:2007.11150), r²SCAN put the d states of Zn and Cd 1.6 to 3.2 eV too high.", "The shares of the highest filled and the lowest empty state are means over any states that are degenerate with them. Those within 0.3 eV can differ, since a flatter band nearby can outweigh that state.", "These states are calculated without spin–orbit coupling, which would split Rb 4p.", "The remaining notes are on the crystal's structure and ground state.", "The gap of a halide in r²SCAN is typically 25 to 35% too narrow, by our tests."], "caution": "Some of these results are doubtful; see the notes after them.", "values": {"filled_shells": {"Rb 4p": {"electrons_per_atom": 6.0, "centre_eV": -8.11, "lower_mark_eV": -8.3, "upper_mark_eV": -7.9}, "K 3p": {"electrons_per_atom": 6.0, "centre_eV": -11.46, "lower_mark_eV": -11.5, "upper_mark_eV": -11.4}, "Cd 4d": {"electrons_per_atom": 9.9, "centre_eV": -4.97, "lower_mark_eV": -5.6, "upper_mark_eV": -2.4}, "F 2p": {"electrons_per_atom": 5.8, "centre_eV": -1.51, "lower_mark_eV": -3.3, "upper_mark_eV": -0.7}}, "shares_within_0.3_eV_of_the_valence_band_top_percent": {"F 2p": 79, "Cd 4d": 19, "the rest": 2}, "shares_within_0.3_eV_of_the_conduction_band_bottom_percent": {"F 2p": 4, "the rest": 96}, "shares_of_the_highest_filled_state_percent": {"F 2p": 74, "Cd 4d": 25, "the rest": 1}, "shares_of_the_lowest_empty_state_percent": {"F 2p": 3, "the rest": 97}}, "structure": {"cell": {"a": 4.321, "b": 6.271, "c": 13.225}, "sites": [["Rb", "4i", 0, 0, 0.2885], ["K", "2b", 0, 0.5, 0.5], ["Cd", "2d", 0.5, 0, 0.5], ["F", "2c", 0.5, 0.5, 0], ["F", "8l", 0, 0.253, 0.1217]], "relaxed_in": "r²SCAN", "starting_structure": "a calculated one from the Alexandria database"}, "ground_state": {"method": "r²SCAN", "program": "our DFT code", "energy_above_hull_meV_per_atom": 55, "magnetic_order": "none"}, "notes_on_the_results": {"notes": ["Energies are from the valence-band top, and states are counted down to −12 eV, or −17 for Rb 4p, K 3p and Cd 4d. A shell may have gaps between its marks, so its centre is a mean and needn't be a level. Weight in a distant band can pull a mark far out, and the centre too.", "The highest energy at which Rb 4p holds most of the states is −7.84 eV, and the next band begins 1.40 eV above that. The highest energy at which K 3p holds most of the states is −11.34 eV, and the next band begins 2.90 eV above that.", "The rest of the states lies in shells that aren't named, such as most elements' outer s, or in no orbital, as between the atoms. At the conduction-band bottom it is so large that the named shells are a poor description. Most metals' empty p shells aren't projected on, so their neighbours' counts and shares take in part of that weight."]}, "run_times": {"this_property": ["Our DFT code, r²SCAN single point with density of states (9 atoms, 6×6×6 k-mesh, 14×14×14 k-mesh for the density of states): 25 s on 16 vCPUs (Intel Xeon)."]}}